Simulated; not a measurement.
{"formula": "CdInPSe", "space_group": "R3m", "property": "point defect", "of": {"defect": "Se on P's site"}, "method": {"name": "HSE06 supercell at one k-point, with the atoms held where r²SCAN+rVV10 left them after a search in PBEsol, and corrected for its size", "program": "VASP 6.6.1, with our DFT code for the band gap and the permittivities, and pydefect 0.10.1 for the correction"}, "notes": ["Charges from +1 to −1 were calculated, in a supercell of 48 atoms whose images lie 11.2 Å apart. There, at one mean-value k-point, away from Γ, VASP relaxed eleven defect structures with PBEsol, and then, with r²SCAN+rVV10, the best at each charge that the defect held. A relaxation stops, often at its first step in the second functional, once it is predicted to gain under 4 meV more in the first or 8 meV in the second, and that gain is counted. One that runs out of steps may have up to 50 meV left. The size correction (after Kumagai and Oba) uses a static permittivity of 11.3 to 11.4 by axis.", "Only the nearest neighbours are listed, so longer bonds may be left out.", "A shallow level's depth isn't the hybrid's own, since the model takes its mass and permittivity from the study in r²SCAN."], "caution": "Some of these results are doubtful; see the notes after them.", "values": {"host_band_gap_eV": 1.36, "stable_charges": [1, 0], "transition_levels": [{"charges": "+1/0", "above_valence_band_eV": 1.35, "below_conduction_band_eV": 0.01, "kind": "shallow donor"}]}, "structure": {"cell": {"a": 4.211, "c": 20.953}, "sites": [["Cd", "3a", 0, 0, 0], ["In", "3a", 0, 0, 0.4903], ["P", "3a", 0, 0, 0.1207], ["Se", "3a", 0, 0, 0.6165]], "relaxed_in": "r²SCAN+rVV10", "starting_structure": "a calculated one, made by putting other elements into a structure from the Materials Project or the Crystallography Open Database and relaxing it with the learned potential PET-OMat"}, "ground_state": {"method": "r²SCAN+rVV10", "program": "our DFT code", "energy_above_hull_meV_per_atom": 18, "magnetic_order": "none"}, "notes_on_the_results": {"notes": ["VASP then ran HSE06 on two of the defect's structures and on the perfect cell, with the atoms held. Those are the states that were stable in r²SCAN or might become so, and the hybrid hasn't tested any other charge. The valence-band top is the perfect cell's highest level, moved by r²SCAN's step from its k-point to the true top, and the gap of 1.4 eV is HSE06's by our DFT code.", "As the Fermi level rises through the gap, the defect's charge goes from +1 to 0. (+1/0) is shallow: no deeper state of its electron was found, and a hydrogen-like model with a calculated band mass of 0.098 free-electron masses binds it by roughly 0.01 eV. No negative state was found to be stable in the gap.", "Counting from the valence-band top, the study from r²SCAN+rVV10's energies, in the same gap, has (+1/0) shallow, about 0.01 eV from the conduction-band bottom by a hydrogen-like model.", "At a charge of +1, it has 1 Cd at 2.70 Å and 3 In at 2.70 Å, where P had 1 Cd at 2.53 Å and 3 In at 2.55 Å.", "In HSE06 some of the charge is in a band at a charge of 0, so that state is left out.", "At a charge of −1 the extra electrons spread widely from each of the search's usual starting structures that settled in PBEsol, whose conduction band lies too low. So four distorted starting structures were relaxed again at a k-point where that band lies 0.36 eV higher. The lowest structure that kept those electrons localised was relaxed in r²SCAN+rVV10 at the usual k-point, and kept them there too.", "These further numbers aren't settled. A state at a charge of 0 isn't counted, since some of the charge is in a band. If it is counted, then by HSE06's own states, at +1 and 0, (+1/0) lies 0.76 eV inside the conduction band. The energy of so spread an electron depends on the cell. At its one k-point, the perfect crystal's lowest empty level lies 1.11 eV above the conduction-band bottom, and the electron gains up to 0.10 eV by exchange with itself.", "The remaining notes are on the crystal's structure and ground state.", "At its size, the gap in r²SCAN+rVV10 is typically 20 to 40% too narrow, by our tests, and can be under half the real one."], "on_the_method": {"known_error": "This sort of defect wasn't checked systematically, but donors' levels deeper than 0.1 eV were 0.3 eV from measured ones on average, and anion vacancies' 0.5 eV."}}, "run_times": {"this_property": ["Our DFT code, r²SCAN single point, 2 runs (4 atoms): 6 s (108 k-points) and 8 s (392 k-points) on 4 vCPUs (AMD EPYC).", "Our DFT code, r²SCAN single point with band energies, 5 runs (4 atoms): from 7 s (242 k-points, bands at 12 k-points) to 17 s (242 k-points, bands at 150 k-points) on 4 vCPUs (AMD EPYC), summing to 50 s.", "Our DFT code, HSE06 single point with band energies (4 atoms, 196 k-points, bands at 1 k-point): 36 s on 16 vCPUs (AMD EPYC).", "Our DFT code, r²SCAN DFPT Γ-point phonons, permittivity and Born charges with their ground state (4 atoms, 242 k-points, 1,323-point k-mesh for the density and further k-points of its own for the field's response): 41 s on 16 vCPUs (AMD EPYC).", "pydefect, finite-size charge corrections, 12 runs: 2 to 4 s each on 4 vCPUs, summing to 36 s.", "Its runs, timed or not, include those on the perfect crystal, and the semilocal search for the defect's structures."]}}